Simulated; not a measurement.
{"formula": "CaMgPdGa2", "space_group": "Imm2", "property": "relaxed structure and formation energy", "method": {"name": "r²SCAN", "program": "dft", "known_error": "On alloys and other crystals with few anions or none in our tests, it missed measured formation enthalpies by 0.05 eV per atom and volumes by 1.5% on average. Its competing phases and elements may have used any of our builds. Put on one zero, their energies agreed within 0.13 meV per atom in nine of ten, but about one magnetic run in fifty ended in another state."}, "notes": ["A learned potential took the relaxation's first steps, and DFT finished it. No distortion of lower symmetry was looked for, except any that an order of spins or orbitals brings, so the crystal may be unstable against one.", "The hull is built from a list of measured and predicted phases of these elements, in the same method. Most of those were relaxed by a learned potential and then loosely by DFT, which in a few left the potential's cell as it was.", "In our tests the cohesive energies of 22 transition metals missed by 0.4 eV per atom on average, and a compound carries its elements' errors in proportion.", "The states at the Fermi level are averaged over about 0.1 eV.", "A label such as Ga1 counts that element's sites, in the structure's order.", "Our list of phases has no other structure of this formula, so none was compared."], "structure": {"cell": {"a": 4.173, "b": 4.278, "c": 11.316}, "sites": [["Ca", "2a", 0, 0, 0], ["Mg", "2b", 0, 0.5, 0.2472], ["Pd", "2a", 0, 0, 0.6113], ["Ga", "2a", 0, 0, 0.3934], ["Ga", "2b", 0, 0.5, 0.7453]], "relaxed_in": "r²SCAN", "before_relaxation": {"source": "a calculated one from the Alexandria database", "space_group": "Imm2", "cell": {"a": 4.066, "b": 4.324, "c": 11.757}, "sites": [["Ca", "2a", 0, 0, 0], ["Mg", "2b", 0, 0.5, 0.2456], ["Pd", "2a", 0, 0, 0.6028], ["Ga", "2a", 0, 0, 0.3894], ["Ga", "2b", 0, 0.5, 0.7356]]}}, "values": {"formation_energy_eV_per_atom": -0.567, "energy_above_hull_meV_per_atom": 81, "cohesive_energy_eV_per_atom": 3.28, "band_gap_eV": 0.0, "states_at_fermi_level_per_eV_per_atom": 0.54, "unenhanced_sommerfeld_coefficient_mJ_per_K2_per_mol_of_atoms": 1.28, "density_g_per_cm3": 5.1, "volume_Å3_per_atom": 20.2, "magnetic_order": "none", "dimensions_of_bonding": 3, "is_polar": true, "nearest_neighbours_Å": {"Pd–Ga": 2.47, "Mg–Pd": 2.59, "Ca–Ga": 3.22}, "neighbours": {"Ca": "8 Ga (4 at 3.22, 2 at 3.47 and 2 at 3.59 Å), 4 Pd at 3.24 Å and 4 Mg (2 at 3.52 and 2 at 3.54 Å)", "Mg": "2 Pd at 2.59 Å, 6 Ga (2 at 2.70 and 4 at 2.99 Å) and 4 Ca (2 at 3.52 and 2 at 3.54 Å) [distorted cuboctahedron]", "Pd": "3 Ga (1 at 2.47 and 2 at 2.62 Å), 2 Mg at 2.59 Å and 4 Ca at 3.24 Å", "Ga1": "1 Pd at 2.47 Å, 2 Ga at 2.68 Å, 2 Mg at 2.70 Å and 4 Ca at 3.22 Å", "Ga2": "2 Pd at 2.62 Å, 2 Ga at 2.68 Å, 4 Mg at 2.99 Å and 4 Ca (2 at 3.47 and 2 at 3.59 Å) [distorted cuboctahedron]"}, "lowest_mixture_of_other_formulas": [{"formula": "CaGa2", "space_group": "P6_3/mmc", "share_of_atoms": 0.6, "formation_energy_eV_per_atom": -0.601, "structure_is_from": "the Materials Project"}, {"formula": "MgPd", "space_group": "Pm-3m", "share_of_atoms": 0.4, "formation_energy_eV_per_atom": -0.717, "structure_is_from": "the Materials Project"}], "energy_above_that_mixture_meV_per_atom": 81}, "notes_on_the_results": {"notes": ["The formation energy is relative to fcc Ca, hcp Mg, fcc Pd (ferromagnetic in r²SCAN, unlike the real metal; the moments lower that metal by about 10 meV per Pd atom) and α-Ga.", "No moments survive from a start with parallel spins."]}, "run_times": {"relaxation_and_ground_state": ["The learned potential PET-MAD, first guess at the structure, which DFT may not use (5 atoms): 12 s on 4 vCPUs (AMD EPYC).", "r²SCAN single point, 4 runs (5 atoms): from 7 s (320 k-points, light settings) to 16 s (320 k-points, spin-polarised, light settings) on 4 vCPUs (AMD EPYC), summing to 45 s.", "r²SCAN relaxation (5 atoms, 392 k-points, 7 steps): 24 s on 4 vCPUs (AMD EPYC).", "r²SCAN relaxation (5 atoms, 864 k-points, 5 steps): 14 s on 16 vCPUs (AMD EPYC).", "r²SCAN single point with band energies (5 atoms, 480 k-points, bands at 331 k-points): 27 s on 4 vCPUs (AMD EPYC).", "Together these used 11 vCPU-minutes."]}}